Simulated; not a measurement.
{"formula": "CuSiO3·H2O", "space_group": "R-3", "property": "magnetic ground state among collinear orders", "method": {"name": "r²SCAN", "program": "dft", "known_error": "On insulators without a U in our tests, it told rightly whether a magnet has a net moment or is an antiferromagnet in 124 of 135, missed measured ordered moments by 0.4 μB on average, and gave an order to 9 of 22 that really have none. Its competing phases and elements may have used any of our builds. Put on one zero, their energies agreed within 0.13 meV per atom in nine of ten, but about one magnetic run in fifty ended in another state."}, "notes": ["The moments are spins alone, and a site's is that within a sphere whose radius is about 0.4 of its atom's shortest bond."], "caution": "Some of these results are doubtful; see the notes after them.", "structure": {"cell": {"a": 14.58, "c": 7.756}, "sites": [["Cu", "18f", 0.0033, 0.406, 0.4357], ["H", "18f", 0.0279, 0.1521, 0.9547], ["H", "18f", 0.0615, 0.887, 0.1914], ["Si", "18f", 0.0415, 0.8243, 0.5414], ["O", "18f", 0.0189, 0.7191, 0.4357], ["O", "18f", 0.0443, 0.8626, 0.0726], ["O", "18f", 0.0656, 0.5584, 0.3821], ["O", "18f", 0.0716, 0.1806, 0.4166]], "relaxed_in": "r²SCAN", "starting_structure": "a measured one from the Crystallography Open Database"}, "values": {"magnetic_order": "antiferromagnetic", "kind_of_order_is_decided_in_this_method": true, "net_moment_μB_per_formula_unit": 0.0, "site_moments_μB": {"Cu": [0.7, -0.7]}, "list_of_orders": [{"order": "the ground state's order (spins opposed in all of the Cu–Cu pairs at 2.95 Å and all at 3.15 Å)", "energy_meV_per_magnetic_atom": -8.8}, {"order": "spins opposed in none of the Cu–Cu pairs at 2.95 Å and all at 3.15 Å", "energy_meV_per_magnetic_atom": -8.4}, {"order": "spins opposed in all of the Cu–Cu pairs at 2.95 Å and 2/3 at 3.15 Å", "energy_meV_per_magnetic_atom": -6.0}, {"order": "spins opposed in 2/3 of the Cu–Cu pairs at 2.95 Å and 2/3 at 3.15 Å", "energy_meV_per_magnetic_atom": -5.7}, {"order": "parallel spins", "energy_meV_per_magnetic_atom": 0}]}, "ground_state": {"method": "r²SCAN", "program": "dft", "energy_above_hull_meV_per_atom": 22}, "notes_on_the_results": {"notes": ["By their coarse meshes of k-points, the list's energies can be several meV off.", "Spins are opposed in all of the Cu–Cu pairs at 2.96 Å and in all at 3.15 Å. The spins form (001) layers 1.0 to 1.6 Å apart, two up and two down.", "This is the lowest state found from 14 collinear starts. The list's distances and energies, per Cu, are from rougher runs with fewer k-points, on the structure relaxed from parallel spins. With the two compared states relaxed and with the full k-points, this state lies 9.7 meV per Cu below parallel spins. The list leaves out further states, from −5.4 up.", "Without a U, the gap in r²SCAN of a compound with moments on an open d shell can be several times too narrow."]}}